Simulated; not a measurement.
{"formula": "Pt3Ge", "space_group": "I4/mcm", "property": "Raman spectrum", "method": {"name": "harmonic modes at Γ, from force constants by perturbation theory in r²SCAN", "program": "The DFT code, with our own scripts for the modes and their symmetries", "known_error": "In our tests on 8 metals, half of 23 measured Raman lines were met within 2.1%, but three were 13 to 15% off; none of those crystals had an imaginary mode at Γ."}, "notes": ["The lines' areas aren't calculated.", "A negative frequency is an imaginary one.", "The k-points can move a metal's low modes far: in our tests a denser mesh raised one by half in one metal, and made a large imaginary one real in another.", "The values leave out spin–orbit coupling.", "The remaining notes are on the crystal's structure and ground state.", "A real form can lie above another if it is made at high pressure or temperature. DFT can also misrank two forms, as r²SCAN puts rutile above anatase, and hcp Co above bcc."], "caution": "Some of these results are doubtful; see the notes after them.", "values": {"lines_allowed_by_symmetry": 7, "strongest_line_cm-1": null, "strongest_line_percent_of_area": null, "strongest_line_efficiency_1e-9_per_cm_per_sr": null, "total_efficiency_1e-9_per_cm_per_sr": null, "lines": [{"frequency_cm-1": -44, "symmetry": "Eg", "kinetic_energy_and_motion": "Pt 79%, Ge 21%"}, {"frequency_cm-1": 89, "symmetry": "B1g", "kinetic_energy_and_motion": "Pt 100%"}, {"frequency_cm-1": 90, "symmetry": "A1g", "kinetic_energy_and_motion": "Pt 100%"}, {"frequency_cm-1": 92, "symmetry": "Eg", "kinetic_energy_and_motion": "Pt 58%, Ge 42%"}, {"frequency_cm-1": 126, "symmetry": "B2g", "kinetic_energy_and_motion": "Pt 72%, Ge 28%"}, {"frequency_cm-1": 172, "symmetry": "Eg", "kinetic_energy_and_motion": "Pt 63%, Ge 37%; stretches Pt–Ge"}, {"frequency_cm-1": 245, "symmetry": "B2g", "kinetic_energy_and_motion": "Ge 72%, Pt 28%; stretches Pt–Ge"}], "optical_modes_by_where_symmetry_allows_them": {"Raman": "A1g + B1g + 2B2g + 3Eg", "infrared": "2A2u + 3Eu", "neither Raman nor infrared": "2A2g + B1u"}}, "structure": {"cell": {"a": 5.531, "c": 7.988}, "sites": [["Pt", "4a", 0, 0, 0.25], ["Pt", "8h", 0.1914, 0.6914, 0], ["Ge", "4b", 0, 0.5, 0.25]], "relaxed_in": "r²SCAN", "starting_structure": "a calculated one from the Materials Project"}, "ground_state": {"method": "r²SCAN", "program": "dft", "energy_above_hull_meV_per_atom": 13, "magnetic_order": "none"}, "notes_on_the_results": {"notes": ["In r²SCAN the crystal has no gap, so any laser would be in resonance.", "An imaginary frequency means that in r²SCAN the crystal would distort along that vibration. Moving the atoms along the vibration at 44i cm⁻¹ would lower the space group to C2/c or C2/m, or further, depending on how its components are combined.", "Its harmonic spectrum, by frozen waves, has a mode of 44i cm⁻¹ at Γ, so the crystal may distort at 0 K, and all of this is for the undistorted structure.", "The remaining notes are on the crystal's structure and ground state.", "Another structure of this formula, one built by analogy with a form of Pt₃Si, in space group C2/m, lies 11 meV per atom below the crystal.", "Spin–orbit coupling takes the ground state's density of states at the Fermi level from 0.17 to 0.20 per eV per atom."]}, "run_times": {"this_property": ["r²SCAN DFPT Γ-point phonons with their ground state (8 atoms, 9×9×9 k-mesh): 8.9 min on 16 vCPUs (AMD EPYC)."]}}